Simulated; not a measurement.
{"formula": "LaRhPtAl5", "space_group": "Imm2", "property": "orbital make-up of the electronic states", "method": {"name": "r²SCAN, with Löwdin's projections of the states", "program": "our DFT code", "known_error": "In our tests on 61 crystals, our DFT code and VASP agreed within 0.05 eV on a centre and 1 point on a share nine times in ten, but another choice of orbitals often changes a share by 10 to 60% of itself, and typically moves a centre by 0.1 eV, or by 0.3 for an early metal's d and 0.7 for a metal's p."}, "notes": ["Our DFT code projects the states on free atoms' orbitals, made orthogonal by Löwdin's method, and our own script averages over energy, so counts and shares are approximate.", "A shell's centre is the mean energy of the middle 80% of its filled states, over all its element's atoms, and its marks are the means around their 10% and 90% points. Its count includes its share of the bonds, so a formally empty shell has one too.", "Energies are from the Fermi level, and states are counted down to −12 eV, or −17 for La 5d and Al 3p. A shell may have gaps between its marks, so its centre is a mean and needn't be a level. Weight in a distant band can pull a mark far out, and the centre too.", "Densities of states are of both spins, and are converged to about 5%, except beside narrow peaks and in dips. Those at the Fermi level are averaged over about 0.1 eV, so beside a steep edge they take in its tail.", "The rest of the states lies in shells that aren't named, such as most elements' outer s, or in no orbital, as between the atoms. Most metals' empty p shells aren't projected on, so their neighbours' counts and shares take in part of that weight.", "The d shell of La is wide enough to take in part of the neighbours' states, so its weight in the filled states and at the Fermi level can be too high.", "The f shell of La is empty in the free atom, so its count is mixed in from other states, and its weight in the filled states and at the Fermi level depends much on the projection.", "These states are calculated without spin–orbit coupling, which would split Pt 5d."], "values": {"filled_shells": {"La 5d": {"electrons_per_atom": 2.1, "centre_eV": -2.37, "lower_mark_eV": -6.0, "upper_mark_eV": -0.4}, "La 4f": {"electrons_per_atom": 0.2, "centre_eV": -1.56, "lower_mark_eV": -4.6, "upper_mark_eV": -0.2}, "Rh 4d": {"electrons_per_atom": 8.5, "centre_eV": -3.09, "lower_mark_eV": -4.7, "upper_mark_eV": -1.3}, "Pt 5d": {"electrons_per_atom": 9.0, "centre_eV": -4.5, "lower_mark_eV": -5.9, "upper_mark_eV": -2.5}, "Al 3p": {"electrons_per_atom": 2.1, "centre_eV": -3.5, "lower_mark_eV": -7.5, "upper_mark_eV": -0.7}}, "states_at_the_fermi_level_per_eV_per_atom": 0.32, "mean_states_per_eV_per_atom_in_ranges_from_the_fermi_level": {"−1.5 to 0 eV": 0.49, "−0.3 to 0 eV": 0.35, "0 to 0.3 eV": 0.29, "0 to 1.5 eV": 0.31}, "shares_at_the_fermi_level_percent": {"Al 3p": 46, "La 5d": 16, "Rh 4d": 13, "Pt 5d": 6, "La 4f": 4, "the rest": 15}, "states_at_the_fermi_level_per_eV_per_atom_of_its_element": {"La 5d": 0.41, "La 4f": 0.091, "Rh 4d": 0.33, "Pt 5d": 0.15, "Al 3p": 0.23}}, "structure": {"cell": {"a": 4.118, "b": 7.241, "c": 9.931}, "sites": [["La", "2a", 0, 0, 0], ["Rh", "2b", 0, 0.5, 0.2361], ["Pt", "2b", 0, 0.5, 0.7596], ["Al", "2b", 0, 0.5, 0.0007], ["Al", "4d", 0, 0.1859, 0.6563], ["Al", "4d", 0, 0.1914, 0.3426]], "relaxed_in": "r²SCAN", "starting_structure": "a calculated one from the Open Quantum Materials Database"}, "ground_state": {"method": "r²SCAN", "program": "our DFT code", "energy_above_hull_meV_per_atom": 23, "magnetic_order": "none"}, "notes_on_the_results": {"notes": ["Within 1.5 eV of the Fermi level the density of states, per eV and atom and averaged over about 0.1 eV, is highest (0.64) at −1.35 eV. Within 1.5 eV of the Fermi level it is lowest (0.28) at +0.35 eV."]}, "run_times": {"this_property": ["Our DFT code, r²SCAN single point with density of states (8 atoms, 10×10×10 k-mesh, 18×18×18 k-mesh for the density of states): 77 s on 16 vCPUs (AMD EPYC)."]}}